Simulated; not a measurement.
{"material": "Pm-3m FeNi₃(111) on P6₄22 TaSi₂(0001)", "family": "joints between two conductors", "design": {"substrate": "TaSi2", "film": "FeNi3", "fit": 1}, "method": "One abrupt interface between two stoichiometric slabs in vacuum, at 0 K, with the film strained to the substrate. Indices are on the axes of each space group's standard setting. Each crystal was relaxed beforehand in r²SCAN+rVV10 in VASP. The learned potential PET-MAD ranked its faces and endings, and with D3 chose the arrangement, and but for magnetic metals and some other magnets set the film's thinning and inner displacements and each slab's far face, which DFT holds as they are. r²SCAN+rVV10 in our DFT code (PAW, 480 eV, dipole correction) relaxed up to 6 Å on each side of the interface, and the same atoms of each slab alone, for up to three pairs of endings. The values are those of the pair with the highest work of separation less the cost of its two cuts, which is the potential's less what the bare slabs gain in DFT.", "check_against_measurements": {"summary": "The works were compared with published values for 30 pairs. The 6 pairs of solid elements, whose values rest on estimated surface energies, were 0.27 J/m² off (root mean square), but the 24 of a metal on a carbide, nitride or boride, mostly measured as liquid drops and then raised by 28% (the median by which the solid metals' calculated surface energies exceed their liquids' measured surface tensions), were 1.3 J/m² too high on average, and their differences hardly beat predicting none (1.15 against 1.26 J/m²). The work functions of 41 faces, nearly all of elements, were 0.31 eV off, and 0.11 eV too low on average. Works between other compounds, and the distance, are unchecked. About a fifth of the library was added after this comparison: most of its magnets, ordered alloys and semimetals, every crystal of over 24 atoms, and those with Pr, Nd or a noble gas.", "properties": {"work of separation": {"bar": "missed, with an error in a change of 1.18 J/m², against a bar of 0.45 and 1.44 for predicting no change", "least_change_taken_as_resolved": "1.45 J/m²"}, "contact potential": {"bar": "missed, with an error in a change of 0.41 eV, against a bar of 0.30 and 0.82 for predicting no change", "least_change_taken_as_resolved": "0.45 eV"}}}, "warnings": ["Nothing tests how far the two crystals would react in time, or whether this interface could be grown. Other faces, endings or oxygen contents can give very different values."], "substrate": {"formula": "TaSi2", "space_group": "P6_422", "lattice_lengths_A": [4.767, 4.767, 6.553], "face": "(0001)", "cells_in_the_ending": 1, "outer_planes_before_relaxing": "TaSi₂, TaSi₂ at 2.2 Å", "on_the_relaxed_bare_face": "each element's outermost atom lies at a depth of 0.0 Å for Si and 0.2 Å for Ta", "bare_work_function_eV": 4.25}, "film": {"formula": "FeNi3", "space_group": "Pm-3m", "lattice_lengths_A": [3.505, 3.505, 3.505], "face": "(111)", "cells_in_the_ending": 1, "outer_planes_before_relaxing": "FeNi₃, FeNi₃ at 2.0 Å", "on_the_relaxed_bare_face": "each element's outermost atom lies at a depth of 0.0 Å for Fe and 0.0 Å for Ni", "note": "The lattice lengths are the unstrained crystal's, and the bare levels the strained film's.", "bare_work_function_eV": 5.28}, "fit": "1 cell of FeNi₃(111) on 1 of TaSi₂(0001), with [1-10] along [11-20], in 19.7 Å² and 42 atoms; the film is strained by −3.8% and −3.8% in the plane and +4.2% along its normal", "values": {"work_of_separation_J_per_m2": 4.75, "shortest_distance_across_A": 2.28, "contact_potential_eV": 1.03}, "standard_errors": {}, "definitions": {"work_of_separation_J_per_m2": "The energy to part the interface into two relaxed slabs, with the film still strained.", "shortest_distance_across_A": "The shortest distance between an atom of the substrate and one of the film.", "contact_potential_eV": "The film's work function less the substrate's, on the bare faces that join."}, "search": ["the learned potential PET-MAD, with D3's dispersion, relaxed 32 placings, and has a work of separation of 4.87 J/m² for this one", "TaSi₂ ends, before relaxing and in one cell of its face, in TaSi₂, TaSi₂ at 2.2 Å", "FeNi₃ ends, before relaxing and in one cell of its face, in FeNi₃, FeNi₃ at 2.0 Å", "the potential has no spin, and was given Cr in place of Fe", "in the search, ferromagnetic FeNi₃ kept its bulk's structure throughout"], "other_endings": [], "bonding": "shortest distance across 2.28 Å (Ni–Si, the film's atom first); contacts within 1.17 times their covalent radii and 0.7 Å of both atoms' shortest: Ni–Si 20.3 per nm² at 2.28–2.47 Å, Ni–Ta 10.2 per nm² at 2.42–2.92 Å, Fe–Si 10.2 per nm² at 2.49–2.56 Å", "structure": {"cell_A": [[4.767, 0.0, 0.0], [-2.384, 4.129, 0.0], [0.0, 0.0, 38.4]], "symbols": "Ta Si Si Ta Si Si Ta Si Si Ta Si Si Ta Si Si Ta Si Si Fe Ni Ni Ni Fe Ni Ni Ni Fe Ni Ni Ni Fe Ni Ni Ni Fe Ni Ni Ni Fe Ni Ni Ni", "substrate_atoms": 18, "positions_from_the_learned_potential_A": [[1.19, 2.06, 7.52], [-1.23, 3.4, 7.41], [3.61, 0.73, 7.41], [2.38, 0.0, 9.61], [2.39, 2.82, 9.61], [-0.0, 1.31, 9.61], [3.58, 2.06, 11.78], [1.24, 3.47, 11.78], [1.14, 0.67, 11.78], [1.19, 2.06, 13.95], [-1.24, 3.47, 13.96], [3.62, 0.66, 13.96], [0.0, 4.13, 16.17], [2.36, 2.82, 16.11], [0.03, 1.29, 16.1], [-1.15, 2.06, 18.2], [1.22, 3.41, 18.38], [1.11, 0.7, 18.39], [-1.61, 3.54, 30.99], [-0.42, 1.47, 30.99], [1.97, 1.47, 30.99], [0.78, 3.54, 30.99], [3.16, 0.78, 28.88], [1.97, 2.85, 28.88], [-0.42, 2.85, 28.88], [0.78, 0.78, 28.88], [0.78, 2.16, 26.77], [1.97, 0.1, 26.77], [4.35, 0.1, 26.77], [3.16, 2.16, 26.77], [-1.61, 3.54, 24.67], [-0.42, 1.47, 24.67], [1.97, 1.47, 24.67], [0.78, 3.54, 24.67], [3.16, 0.78, 22.56], [1.97, 2.85, 22.56], [-0.42, 2.85, 22.56], [0.78, 0.78, 22.56], [0.78, 2.16, 20.45], [1.97, 0.1, 20.45], [4.35, 0.1, 20.45], [3.16, 2.16, 20.45]], "relaxed_positions_A": [[1.19, 2.06, 7.52], [-1.23, 3.4, 7.41], [3.61, 0.73, 7.41], [2.38, 0.0, 9.61], [2.39, 2.82, 9.61], [-0.0, 1.31, 9.61], [3.58, 2.06, 11.78], [1.24, 3.47, 11.78], [1.14, 0.67, 11.78], [1.14, 2.07, 13.97], [-1.3, 3.48, 13.96], [3.58, 0.67, 13.96], [-0.09, 4.17, 16.16], [2.3, 2.87, 16.16], [-0.1, 1.33, 16.16], [-1.31, 2.09, 18.34], [1.05, 3.42, 18.36], [1.06, 0.77, 18.36], [-1.54, 3.51, 30.93], [-0.35, 1.44, 30.93], [2.04, 1.44, 30.93], [0.85, 3.51, 30.93], [3.23, 0.76, 28.82], [2.04, 2.82, 28.82], [-0.35, 2.82, 28.82], [0.85, 0.76, 28.82], [0.85, 2.13, 26.71], [2.04, 0.07, 26.71], [4.42, 0.07, 26.71], [3.23, 2.13, 26.71], [-1.53, 3.51, 24.66], [-0.34, 1.44, 24.64], [2.04, 1.43, 24.63], [0.86, 3.51, 24.68], [3.27, 0.71, 22.56], [2.07, 2.81, 22.64], [-0.29, 2.82, 22.65], [0.88, 0.73, 22.5], [0.95, 2.17, 20.51], [2.15, 0.08, 20.31], [4.54, 0.1, 20.19], [3.32, 2.17, 20.75]], "largest_force_eV_per_A": 0.031}, "run_times": ["structure search with the learned potential PET-MAD and D3 (42 atoms): 90 s on 16 vCPUs (Intel Xeon).", "r²SCAN+rVV10 relaxation of a slab in our DFT code, 3 runs (18 to 42 atoms): 32 to 482 s each on 16 vCPUs (AMD EPYC).", "r²SCAN+rVV10 single point of a slab in our DFT code, 3 runs (18 to 42 atoms): 12 to 350 s each on 16 vCPUs (AMD EPYC)."]}